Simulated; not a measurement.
{"formula": "K4Ru(NO2)6", "space_group": "R-3", "property": "orbital make-up of the electronic states", "method": {"name": "r²SCAN, with Löwdin's projections of the states", "program": "our DFT code", "known_error": "In our tests on 61 crystals, our DFT code and VASP agreed within 0.05 eV on a centre and 1 point on a share nine times in ten, but another choice of orbitals often changes a share by 10 to 60% of itself, and typically moves a centre by 0.1 eV, or by 0.3 for an early metal's d and 0.7 for a metal's p."}, "notes": ["Our DFT code projects the states on free atoms' orbitals, made orthogonal by Löwdin's method, and our own script averages over energy, so counts and shares are approximate.", "A shell's centre is the mean energy of the middle 80% of its filled states, over all its element's atoms, and its marks are the means around their 10% and 90% points. Its count includes its share of the bonds, so a formally empty shell has one too.", "What a shell has below the lowest energy that is counted, as in the 2s bands of N, O and F, is left out, so its count can be short.", "Energies are from the valence-band top, and states are counted down to −12 eV, or −17 for K 3p. A shell may have gaps between its marks, so its centre is a mean and needn't be a level. Weight in a distant band can pull a mark far out, and the centre too.", "The shares of the highest filled and the lowest empty state are means over any states that are degenerate with them. Those within 0.3 eV can differ, since a flatter band nearby can outweigh that state.", "The rest of the states lies in shells that aren't named, such as most elements' outer s, or in no orbital, as between the atoms. Most metals' empty p shells aren't projected on, so their neighbours' counts and shares take in part of that weight.", "The remaining notes are on the crystal's structure and ground state.", "The gap in r²SCAN is typically 20 to 30% too narrow, by our tests."], "values": {"filled_shells": {"K 3p": {"electrons_per_atom": 6.0, "centre_eV": -12.04, "lower_mark_eV": -12.4, "upper_mark_eV": -11.4}, "Ru 4d": {"electrons_per_atom": 6.8, "centre_eV": -1.15, "lower_mark_eV": -7.4, "upper_mark_eV": 0.0}, "N 2p": {"electrons_per_atom": 2.5, "centre_eV": -7.05, "lower_mark_eV": -9.0, "upper_mark_eV": -4.1}, "O 2p": {"electrons_per_atom": 4.5, "centre_eV": -3.57, "lower_mark_eV": -8.1, "upper_mark_eV": -0.7}}, "shares_within_0.3_eV_of_the_valence_band_top_percent": {"Ru 4d": 54, "O 2p": 39, "N 2p": 4, "the rest": 3}, "shares_within_0.3_eV_of_the_conduction_band_bottom_percent": {"O 2p": 50, "N 2p": 45, "the rest": 4}, "shares_of_the_highest_filled_state_percent": {"Ru 4d": 68, "O 2p": 30, "N 2p": 1, "the rest": 1}, "shares_of_the_lowest_empty_state_percent": {"O 2p": 49, "N 2p": 46, "the rest": 5}}, "structure": {"cell": {"a": 7.41, "c": 22.289}, "sites": [["K", "6c", 0, 0, 0.1908], ["K", "6c", 0, 0, 0.38], ["Ru", "3a", 0, 0, 0], ["N", "18f", 0.0764, 0.5436, 0.6123], ["O", "18f", 0.0272, 0.7623, 0.7139], ["O", "18f", 0.0218, 0.7501, 0.9028]], "relaxed_in": "r²SCAN", "starting_structure": "a measured one from the Crystallography Open Database"}, "ground_state": {"method": "r²SCAN", "program": "our DFT code", "energy_above_hull_meV_per_atom": 97, "magnetic_order": "none"}, "notes_on_the_results": {"notes": ["The highest energy at which K 3p holds most of the states is −11.69 eV, and the next band begins 0.30 eV above that."]}, "run_times": {"this_property": ["Our DFT code, r²SCAN single point with density of states (23 atoms, 4×4×4 k-mesh, 9×9×9 k-mesh for the density of states): 29 s on 16 vCPUs (AMD EPYC)."]}}